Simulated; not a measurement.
{"formula": "ScMg2", "space_group": "I4/mmm", "property": "optical response and colour of a metal", "method": {"name": "r²SCAN", "program": "dft", "known_error": "In our tests on 21 metals, its reflectance near 633 nm missed the measured one by 4 percentage points in the median, but by 19 to 28 in copper, TiN and AuAl₂, and in an earlier test by 38 in VN."}, "notes": ["The spectrum is that of independent particles, without local fields or spin–orbit coupling. The free electrons' damping isn't calculated, but taken as 0.1 eV. The transitions between bands are smeared by 0.1 eV, and their lifetimes, which would smooth peaks and dips, are left out.", "A reflectance is a flat surface's at normal incidence, and the colour is that of its mirror reflection in daylight. They and ε are means over polarisations. The film is free-standing and has that mean ε, and the sunlight is AM1.5G. The sphere is far smaller than the wavelength, and a value for a range is a mean over photon energy. The dip is the lowest clear local minimum from 390 to 750 nm, and its place is only rough.", "The lowest plasmon is taken as the first energy at which ε₁ rises through zero with an ε₂ under 2, or under 5 if that zero is sharp. The strongest peak of energy loss can lie far higher. Over 8 eV ε₁ often grazes zero, so the plasmon can be many eV wide, and another zero could have counted. Its energy hasn't been tested against measurement."], "values": {"unscreened_plasma_energy_of_free_electrons_eV": 4.84, "least_unscreened_plasma_energy_over_polarisations_eV": 4.2, "polarisation_of_plasmon_and_onset": "across c", "lowest_plasmon_eV": 11.69, "interband_onset_eV": null, "reflectance_percent": {"450 nm": 55, "550 nm": 51, "633 nm": 55, "650 nm": 56}, "permittivity_at_633_nm": {"ε1": -4.3, "ε2": 14}, "dip_in_reflectance": {"wavelength_nm": 520, "reflectance_percent": 50}, "interband_ε2": {"0.5 eV": 32, "0.75 eV": 30, "1 eV": 41, "1.25 eV": 32, "1.5 eV": 20, "2 eV": 13, "3 eV": 15, "5 eV": 2.7}, "plasmonic_quality_−ε1/ε2_at_633_nm": 0.31, "colour_CIELAB": {"L*": 77, "a*": 5, "b*": -3, "C*": 6}, "sunlight_absorbed_by_an_opaque_piece_percent": 37, "daylight_through_a_10_nm_film_percent": 30, "width_of_hyperbolic_range_eV": 0.0, "absorption_of_a_small_sphere_in_water_um2_per_um3": {"400 to 700 nm": 17, "700 to 1350 nm": 5.4}, "mean_interband_ε2_from_800_to_2500_nm": 31}, "structure": {"cell": {"a": 3.214, "c": 13.381}, "sites": [["Sc", "2a", 0, 0, 0], ["Mg", "4e", 0, 0, 0.3314]], "relaxed_in": "r²SCAN", "starting_structure": "a calculated one from the Alexandria database"}, "ground_state": {"method": "r²SCAN", "program": "dft", "energy_above_hull_meV_per_atom": 6, "magnetic_order": "none"}, "notes_on_the_results": {"notes": ["The free electrons' plasma energy is 4.84 eV (5.1 across c and 4.2 along c). The plasmon is given for light polarised across c, where the crystal conducts best. That polarisation's ε₁ first rises through zero at 2.36 eV, but with an ε₂ of 15 that is too damped to count as a plasmon. The lowest zero that is sharp, or has little loss, is the plasmon at 11.69 eV.", "Up to 8 eV, the mean ε₂ of the transitions between bands has local peaks of 42 at 1.0 eV, 17 at 2.8 eV and 4.4 at 5.3 eV. For light polarised across c, the ε₂ of the transitions between bands is already over 1 at 0.3 eV, the lowest energy that is looked at, so no onset is given. A clear window, in which it stays under 1 just above the plasmon, is looked for only where the plasmon lies under 5 eV.", "At 633 nm, depending on the polarisation, it reflects 52% across c and 62% along c, a contrast of 10 points.", "Between 0.5 and 5 eV, a small sphere of it in water absorbs with its most prominent peak at 4.92 eV, where its cross-section for each volume is 205 μm² per μm³ and ε is −4.4 + 2.0i for the polarisation that absorbs most. The sphere's plasmon needs ε₁ near −3.5 and a small ε₂.", "From 0.83 eV to 1.05 eV, ε₁ is negative for one polarisation and positive for another, and that is the widest of several such stretches. But to count as hyperbolic it has to be larger in size than ε₂ in both, and no such range is 0.05 eV wide. Within that stretch it comes nearest at 0.96 eV, where ε is −13 + 40i across c and 6.9 + 49i along c."]}, "run_times": {"this_property": ["r²SCAN single point with independent-particle optics (3 atoms, 1,125 k-points, 43 bands, k·p interpolation between the k-points): 23 s on 4 vCPUs (AMD EPYC)."]}}